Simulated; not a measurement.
{"formula": "Ba6Sr2RhAu", "space_group": "Fm-3m", "property": "relaxed structure and formation energy", "method": {"name": "r²SCAN", "program": "dft", "known_error": "On alloys and other crystals with few anions or none in our tests, it missed measured formation enthalpies by 0.05 eV per atom and volumes by 1.5% on average. Its competing phases and elements may have used any of our builds. Put on one zero, their energies agreed within 0.13 meV per atom in nine of ten, but about one magnetic run in fifty ended in another state."}, "notes": ["A learned potential took the relaxation's first steps, and DFT finished it. No distortion of lower symmetry was looked for, except any that an order of spins or orbitals brings, so the crystal may be unstable against one.", "The values with spin–orbit coupling rest on a further run, with no atom moved. All the others leave it out.", "The hull is built from a list of measured and predicted phases of these elements, in the same method. Most of those were relaxed by a learned potential and then loosely by DFT, which in a few left the potential's cell as it was.", "In our tests the cohesive energies of 22 transition metals missed by 0.4 eV per atom on average, and a compound carries its elements' errors in proportion.", "The states at the Fermi level are averaged over about 0.1 eV.", "The formation energy is relative to bcc Ba, fcc Sr (ferromagnetic in r²SCAN, unlike the real metal; the moments lower that metal by about 8 meV per Sr atom), fcc Rh and fcc Au.", "Our list of phases has no other structure of this formula, so none was compared."], "structure": {"cell": {"a": 12.793}, "sites": [["Ba", "24e", 0.2408, 0, 0], ["Sr", "8c", 0.25, 0.25, 0.25], ["Rh", "4a", 0, 0, 0], ["Au", "4b", 0.5, 0.5, 0.5]], "relaxed_in": "r²SCAN", "before_relaxation": {"source": "a calculated one from the Alexandria database", "space_group": "Fm-3m", "cell": {"a": 12.832}, "sites": [["Ba", "24e", 0.2416, 0, 0], ["Sr", "8c", 0.25, 0.25, 0.25], ["Rh", "4a", 0, 0, 0], ["Au", "4b", 0.5, 0.5, 0.5]]}}, "values": {"formation_energy_eV_per_atom": -0.257, "energy_above_hull_meV_per_atom": 35, "cohesive_energy_eV_per_atom": 2.72, "band_gap_eV": 0.0, "states_at_fermi_level_per_eV_per_atom": 0.76, "unenhanced_sommerfeld_coefficient_mJ_per_K2_per_mol_of_atoms": 1.8, "density_g_per_cm3": 4.12, "volume_Å3_per_atom": 52.34, "magnetic_order": "none", "formation_energy_with_spin_orbit_eV_per_atom": -0.252, "band_gap_with_spin_orbit_eV": 0.0, "states_at_fermi_level_with_spin_orbit_per_eV_per_atom": 0.78, "dimensions_of_bonding": 3, "is_polar": false, "nearest_neighbours_Å": {"Ba–Rh": 3.08, "Ba–Au": 3.32, "Ba–Sr": 4.52}, "neighbours": {"Ba": "1 Rh at 3.08 Å, 1 Au at 3.32 Å (Rh–Ba–Au 180°), 4 Ba at 4.36 Å and 4 Sr at 4.52 Å", "Sr": "12 Ba at 4.52 Å [cuboctahedron]", "Rh": "6 Ba at 3.08 Å [octahedron]", "Au": "6 Ba at 3.32 Å [octahedron]"}, "lowest_mixture_of_other_formulas": [{"formula": "Ba6Rh", "space_group": "Pnma", "share_of_atoms": 0.7, "formation_energy_eV_per_atom": -0.163, "structure_is_from": "Alexandria"}, {"formula": "Sr2Au", "space_group": "Pbca", "share_of_atoms": 0.3, "formation_energy_eV_per_atom": -0.59, "structure_is_by_analogy": true}], "energy_above_that_mixture_meV_per_atom": 35}, "notes_on_the_results": {"notes": ["No lower state came from starting with parallel or opposed spins."]}, "run_times": {"relaxation_and_ground_state": ["The learned potential PET-MAD, first guess at the structure, which DFT may not use (10 atoms): 14 s on 4 vCPUs (AMD EPYC).", "r²SCAN single point, 5 runs (10 atoms): from 12 s (4×4×4 k-mesh, light settings) to 37 s (4×4×4 k-mesh, spin-polarised, light settings) on 4 vCPUs (AMD EPYC), summing to 1.9 min.", "r²SCAN single point (20 atoms, 32 k-points, spin-polarised, light settings): 31 s on 16 vCPUs (AMD EPYC).", "r²SCAN relaxation, 2 runs (10 atoms): 8 s (6×6×6 k-mesh, 2 steps) and 11 s (5×5×5 k-mesh, 5 steps) on 16 vCPUs (AMD EPYC).", "r²SCAN single point with band energies (10 atoms, 5×5×5 k-mesh, bands at 32 k-points): 35 s on 4 vCPUs (AMD EPYC).", "r²SCAN single point with density of states (10 atoms, 4×4×4 k-mesh, 8×8×8 k-mesh for the density of states): 31 s on 4 vCPUs (AMD EPYC).", "r²SCAN+SOC single point with density of states (10 atoms, 4×4×4 k-mesh, 8×8×8 k-mesh for the density of states): 24 s on 16 vCPUs (AMD EPYC).", "Together these used 33 vCPU-minutes."]}}